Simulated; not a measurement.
{"step": "CH3CHOH* → CH3CHO* + H*", "face": "Ir(111)", "about": "Part of a network of reactions for the thermal atomic layer deposition of Ir on itself. The slab was cut from the crystal at rev-vdW-DF2's lattice (a = 3.859 Å), and is 11.1 Å thick, with its lowest 67% of atoms held. In rev-vdW-DF2's tests of this slab with Cl, CO and an adatom, a finer k-mesh than the energies' moved an energy of adsorption by up to 0.02 eV (1.0%), a wider cell (where the site was the same) by 0.05 eV (2.3%), and more held layers by 0.06 eV (2.9%), where the percentages are of those energies' mean size.", "method": "Plane-wave PAW DFT in our DFT code. rev-vdW-DF2 made the structures and vibrations, from starts that learned potentials proposed, and r²SCAN+rVV10, optB88-vdW and RPBE are single points on those structures. optB88-vdW is close kin to rev-vdW-DF2, so their agreement shows little, and RPBE has no dispersion, so it binds large fragments too weakly. A star marks what is adsorbed. Each fragment is alone in its cell on a clean face, where a film that grows is crowded and rough. Energies are electronic, with no zero-point energy unless they say so. The slab is Ir96, with its lowest 64 atoms held, in a cell of 1.03 nm² by 27.5 Å, with a dipole correction. Its k-mesh is 2×2 shifted for structures and 3×3 shifted for energies, which are extrapolated from a Gaussian smearing of 0.2 eV. Each energy had a search for lower electronic states. rev-vdW-DF2's also tested for a magnet, and the other methods have spin only where it found one. Wavenumbers are with the slab held still, so by the reduced mass the stretch of a bond to one of its atoms is too low, by up to about half where that atom is much the lighter. Reactants and products are each at their lowest found, and apart, from runs that aren't among those timed here. Atoms count as bonded within 1.22 times the sum of their covalent radii plus 0.1 Å, and hollows of different stacking aren't told apart.", "search": "The learned potential PET-MAD began 18 scans and 40 guesses with the bonds half made, and refined the lowest, which it also tried at 24 other places. Another learned potential climbed from 32 copies of the lowest tops. DFT tried 2 of the lowest paths, and a lower one may exist. Moves between sites and conformers are taken to be faster than the step. One calculator jumped between all these structures, which is the likely cause of any warning on its trajectory's energy.", "known_errors": ["Against 15 barriers of small molecules on Ru, Rh, Ir and NiAl, derived from measurements (three are those of functionals that match molecular beams, one of them RPBE), the mean absolute error was 0.41 eV (46% of the mean size) in rev-vdW-DF2, 0.50 (55%) in r²SCAN+rVV10, 0.35 (39%) in optB88-vdW and 0.16 (18%) in RPBE. On average rev-vdW-DF2 put the 7 from the gas 0.56 eV (77%) too low, the 5 splittings on the surface 0.29 eV (31%) too low and the 3 recombinations 0.28 eV (22%) too high. In rev-vdW-DF2, 29 differences between them of over 0.2 eV (0.87 on average) were 58% off, and 86% had the right sign. So rev-vdW-DF2 missed our pass mark (0.2 eV and 25%, with differences under 50% off and 85% right in sign). RPBE met it. Trends between faces are barely tested. No measured case had a halogen, a precursor or a large ligand, or was on Mo or a silicide.", "A random 162 steps were searched again on PET-MAD alone, about three times as hard and from another seed. In rev-vdW-DF2 its top was over 0.1 eV lower (about 14% of a typical barrier) in 24, and that much higher in 11. Only 10 of the lower ones were converged saddles that lead to the products, and those were at most 0.5 eV lower.", "As a test of the program alone, VASP made r²SCAN+rVV10 single points on the same structures for 1099 steps of smaller fragments without spin. Its barriers differed from our DFT code's by a mean 0.004 eV (0.6% of their mean size), and by at most 0.03."], "outcome": "The top is a saddle that was converged on DFT's forces, with a negative curvature along its mode. DFT relaxations from its two sides gave the structures before and after it. Those could stop at 0.05 eV/Å, so either may be a shelf and no true minimum.", "top_above_the_reactants_eV": {"rev-vdW-DF2": 0.68, "r²SCAN+rVV10": 0.77, "optB88-vdW": 0.71, "RPBE": 0.75, "range": "0.09 eV, 12% of their mean size (0.09 eV without RPBE)"}, "reaction_energy_eV": {"rev-vdW-DF2": -0.01, "r²SCAN+rVV10": -0.05, "optB88-vdW": 0.0, "RPBE": 0.1, "range": "0.15 eV, of values near zero (0.05 eV without RPBE)", "signs": "differ, but only by RPBE's"}, "rates": {"about": "By transition-state theory, at kT/h over the highest in free energy of the top and the two sides, with no tunnelling, diffusion or count of equivalent paths. Where two fragments meet, a constant is per site, and is to be multiplied by both coverages. The adsorbate's atoms vibrate harmonically on a rigid slab, with imaginary modes and those under 50 cm⁻¹ raised to that, which understates the entropy of what is loosely bound.", "°C": [200, 300, 400], "forward": {"rev-vdW-DF2_zero_point_change_to_the_top_eV": -0.19, "rev-vdW-DF2_prefactor_over_the_top_at_300_°C_per_s": "4.4e+12", "log10_rate_constant_per_s": {"rev-vdW-DF2": [7.4, 8.4, 9.1], "r²SCAN+rVV10": [6.4, 7.5, 8.3], "optB88-vdW": [7.1, 8.1, 8.8], "RPBE": [6.7, 7.8, 8.6], "range": [1.0, 0.9, 0.8], "range_without_RPBE": [1.0, 0.9, 0.8]}}, "backward": {"rev-vdW-DF2_zero_point_change_to_the_top_eV": -0.06, "rev-vdW-DF2_prefactor_over_the_top_at_300_°C_per_s": "6.1e+12", "log10_rate_constant_per_s": {"rev-vdW-DF2": [6.0, 7.2, 8.0], "r²SCAN+rVV10": [4.6, 6.1, 7.1], "optB88-vdW": [5.8, 7.0, 7.9], "RPBE": [6.5, 7.6, 8.4], "range": [1.9, 1.5, 1.3], "range_without_RPBE": [1.4, 1.1, 0.9]}}}, "in_rev-vdW-DF2": {"apart": {"CH3CHOH*": "C to 1 Ir; O to 1 Ir", "CH3CHO*": "C to 1 Ir; O to 2 Ir", "H*": "H to 1 Ir"}, "along_the_path": {"before": {"eV_against_the_top_on_the_structures_mesh": -0.68, "parting_O7–H8_Å": 0.98, "bonded": "C to 1 Ir; O to 1 Ir"}, "top": {"eV_against_the_top_on_the_structures_mesh": 0.0, "parting_O7–H8_Å": 1.43, "bonded": "C to 1 Ir; O to 1 Ir; H to 1 Ir"}, "after": {"eV_against_the_top_on_the_structures_mesh": -0.46, "parting_O7–H8_Å": 2.69, "bonded": "C to 1 Ir; O to 1 Ir; H to 1 Ir"}}, "at_the_top": {"bonds_to_the_slab_Å": {"C5–Ir(s)": [2.14], "O7–Ir(s)": [2.13], "H8–Ir(s)": [1.74]}, "own_bonds_Å": {"C1–H2": 1.1, "C1–H3": 1.1, "C1–H4": 1.1, "C1–C5": 1.51, "C5–H6": 1.11, "C5–O7": 1.41}, "bader_charge_e": -0.19, "bader_charges_e": {"C1": 0.03, "H2": 0.02, "H3": 0.02, "H4": 0.02, "C5": 0.37, "H6": 0.04, "O7": -0.89, "H8": 0.21}, "work_function_eV": {"clean": 5.75, "with_it": 5.37}, "d_band_centre_of_the_bonded_atoms_when_clean_eV": -2.13, "largest_move_of_a_slab_atom_Å": 0.11, "wavenumbers_cm-1": "1030i 92 152 219 245 248 355 466 533 813 833 907 1014 1047 1114 1172 1271 1338 1411 1417 2852 2924 2989 3024", "structure_Å": "C1 0.00 0.00 3.13; H2 0.86 0.68 3.18; H3 -0.89 0.58 2.86; H4 -0.16 -0.45 4.12; C5 0.26 -1.10 2.12; H6 1.18 -1.66 2.35; O7 -0.81 -2.02 2.06; H8 -1.85 -1.19 1.53; Ir(s) 0.54 -0.42 0.10; Ir(s) -0.82 -2.78 0.07; Ir(s) -2.23 -0.39 0.03"}}, "run_times": ["a search for a fragment's poses with the learned potential PET-MAD (104 atoms): 730 s on 16 vCPUs (AMD EPYC).", "a search for a step's saddles with the learned potential PET-MAD (104 atoms): 1,390 s on 16 vCPUs (AMD EPYC).", "rev-vdW-DF2 search for a saddle and its ends in our DFT code, with the learned potential PET-MAD choosing the steps (104 atoms): 1,033 s on 16 vCPUs (AMD EPYC).", "rev-vdW-DF2 relaxation of a slab in our DFT code (96 atoms): 58 s on 16 vCPUs (AMD EPYC).", "rev-vdW-DF2 single point on a slab in our DFT code, with a search for lower electronic states, 3 runs (96 to 104 atoms): 30 to 871 s each on 16 vCPUs (AMD EPYC).", "r²SCAN+rVV10 single point on a slab in our DFT code, with a search for lower electronic states, 2 runs (96 to 104 atoms): 206 to 407 s each on 16 vCPUs (AMD EPYC).", "optB88-vdW single point on a slab in our DFT code, with a search for lower electronic states, 2 runs (96 to 104 atoms): 52 to 88 s each on 16 vCPUs (AMD EPYC).", "RPBE single point on a slab in our DFT code, with a search for lower electronic states, 2 runs (96 to 104 atoms): 39 to 121 s each on 16 vCPUs (AMD EPYC).", "searches for saddles and their ends with a learned potential, and not DFT (104 atoms): 15 s on one shared H100.", "rev-vdW-DF2 force constants of an adsorbate by finite differences in our DFT code, 2 runs (104 atoms): 759 to 849 s each on 16 vCPUs (AMD EPYC)."]}